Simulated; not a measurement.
{"step": "SiH2Cl* → SiHCl* + H*", "face": "C54-TiSi₂(111)", "about": "Part of a network of reactions for the thermal atomic layer deposition of TiSi2 on itself. The slab was cut from the crystal at rev-vdW-DF2's lattice (a = 4.805, b = 8.267, c = 8.541 Å), and is 6.9 Å thick, with its lowest 42% of atoms held and Si outermost. In rev-vdW-DF2 it had the lowest surface energy of 26 endings of 9 low-index faces that aren't polar, each in its smallest cell, at chemical potentials midway between those of the film's equilibria with its two neighbouring solids. In rev-vdW-DF2's tests of this slab with Cl, CO and an adatom, a finer k-mesh than the energies' moved an energy of adsorption by up to 0.01 eV (1.1%), a wider cell (where the site was the same) by 0.006 eV (0.5%), and more held layers by 0.04 eV (3.5%), where the percentages are of those energies' mean size. The film is taken to be this form of the crystal, though it may grow in another, or be amorphous.", "method": "Plane-wave PAW DFT in our DFT code. rev-vdW-DF2 made the structures and vibrations, from starts that learned potentials proposed, and r²SCAN+rVV10, optB88-vdW and RPBE are single points on those structures. optB88-vdW is close kin to rev-vdW-DF2, so their agreement shows little, and RPBE has no dispersion, so it binds large fragments too weakly. A star marks what is adsorbed. Each fragment is alone in its cell on a clean face, where a film that grows is crowded and rough. Energies are electronic, with no zero-point energy unless they say so. The slab is Ti24Si48, with its lowest 30 atoms held, in a cell of 1.36 nm² by 22.5 Å, with a dipole correction. Its k-mesh is 2×2 shifted for structures and 3×3 for energies, which are extrapolated from a Gaussian smearing of 0.2 eV. Each energy had a search for lower electronic states. rev-vdW-DF2's also tested for a magnet, and the other methods have spin only where it found one. Wavenumbers are with the slab held still, so by the reduced mass the stretch of a bond to one of its atoms is too low, by up to about half where that atom is much the lighter. Reactants and products are each at their lowest found, and apart, from runs that aren't among those timed here. Atoms count as bonded within 1.22 times the sum of their covalent radii plus 0.1 Å, and hollows of different stacking aren't told apart.", "search": "The learned potential PET-MAD began 18 scans and 40 guesses with the bonds half made, and refined the lowest, which it also tried at 24 other places. Another learned potential climbed from 32 copies of the lowest tops. DFT tried 4 of the lowest paths, and a lower one may exist. Moves between sites and conformers are taken to be faster than the step. One calculator jumped between all these structures, which is the likely cause of any warning on its trajectory's energy.", "known_errors": ["Against 15 barriers of small molecules on Ru, Rh, Ir and NiAl, derived from measurements (three are those of functionals that match molecular beams, one of them RPBE), the mean absolute error was 0.41 eV (46% of the mean size) in rev-vdW-DF2, 0.50 (55%) in r²SCAN+rVV10, 0.35 (39%) in optB88-vdW and 0.16 (18%) in RPBE. On average rev-vdW-DF2 put the 7 from the gas 0.56 eV (77%) too low, the 5 splittings on the surface 0.29 eV (31%) too low and the 3 recombinations 0.28 eV (22%) too high. In rev-vdW-DF2, 29 differences between them of over 0.2 eV (0.87 on average) were 58% off, and 86% had the right sign. So rev-vdW-DF2 missed our pass mark (0.2 eV and 25%, with differences under 50% off and 85% right in sign). RPBE met it. Trends between faces are barely tested. No measured case had a halogen, a precursor or a large ligand, or was on Mo or a silicide.", "A random 162 steps were searched again on PET-MAD alone, about three times as hard and from another seed. In rev-vdW-DF2 its top was over 0.1 eV lower (about 14% of a typical barrier) in 24, and that much higher in 11. Only 10 of the lower ones were converged saddles that lead to the products, and those were at most 0.5 eV lower.", "As a test of the program alone, VASP made r²SCAN+rVV10 single points on the same structures for 1099 steps of smaller fragments without spin. Its barriers differed from our DFT code's by a mean 0.004 eV (0.6% of their mean size), and by at most 0.03."], "outcome": "The top is a saddle that was converged on DFT's forces, with a negative curvature along its mode. DFT relaxations from its two sides gave the structures before and after it. Those could stop at 0.05 eV/Å, so either may be a shelf and no true minimum.", "top_above_the_reactants_eV": {"rev-vdW-DF2": 0.21, "r²SCAN+rVV10": 0.21, "optB88-vdW": 0.25, "RPBE": 0.13, "range": "0.12 eV, 60% of their mean size (0.04 eV without RPBE)"}, "reaction_energy_eV": {"rev-vdW-DF2": -0.24, "r²SCAN+rVV10": -0.31, "optB88-vdW": -0.18, "RPBE": -0.25, "range": "0.13 eV, 53% of their mean size (0.13 eV without RPBE)", "signs": "agree"}, "rates": {"about": "By transition-state theory, at kT/h over the highest in free energy of the top and the two sides, with no tunnelling, diffusion or count of equivalent paths. Where two fragments meet, a constant is per site, and is to be multiplied by both coverages. The adsorbate's atoms vibrate harmonically on a rigid slab, with imaginary modes and those under 50 cm⁻¹ raised to that, which understates the entropy of what is loosely bound.", "°C": [200, 300, 400], "forward": {"rev-vdW-DF2_zero_point_change_to_the_top_eV": -0.05, "rev-vdW-DF2_prefactor_over_the_top_at_300_°C_per_s": "2.5e+12", "log10_rate_constant_per_s": {"rev-vdW-DF2": [10.7, 11.0, 11.2], "r²SCAN+rVV10": [10.6, 10.9, 11.2], "optB88-vdW": [10.2, 10.6, 10.9], "RPBE": [11.5, 11.7, 11.8], "range": [1.3, 1.1, 0.9], "range_without_RPBE": [0.5, 0.4, 0.3]}}, "backward": {"rev-vdW-DF2_zero_point_change_to_the_top_eV": -0.02, "rev-vdW-DF2_prefactor_over_the_top_at_300_°C_per_s": "4.7e+12", "log10_rate_constant_per_s": {"rev-vdW-DF2": [8.1, 8.9, 9.5], "r²SCAN+rVV10": [7.2, 8.2, 8.9], "optB88-vdW": [8.3, 9.1, 9.6], "RPBE": [8.9, 9.6, 10.1], "range": [1.7, 1.4, 1.2], "range_without_RPBE": [1.1, 0.9, 0.7]}}}, "in_rev-vdW-DF2": {"apart": {"SiH2Cl*": "Si to 2 Si and 1 Ti", "H*": "H to 1 Si and 1 Ti", "SiHCl*": "Si to 2 Si and 1 Ti"}, "along_the_path": {"before": {"eV_against_the_top_on_the_structures_mesh": -0.07, "parting_Si1–H3_Å": 1.71, "bonded": "Si to 1 Si and 1 Ti; H to 1 Si"}, "top": {"eV_against_the_top_on_the_structures_mesh": 0.0, "parting_Si1–H3_Å": 2.36, "bonded": "Si to 2 Si and 1 Ti; H to 1 Si"}, "after": {"eV_against_the_top_on_the_structures_mesh": -0.01, "parting_Si1–H3_Å": 2.93, "bonded": "Si to 1 Si and 1 Ti; H to 1 Si"}}, "at_the_top": {"bonds_to_the_slab_Å": {"Si1–Ti(s)": [2.46], "Si1–Si(s)": [2.65, 2.72], "H3–Si(s)": [1.55]}, "own_bonds_Å": {"Si1–H2": 1.5, "Si1–Cl4": 2.1}, "bader_charge_e": -0.74, "bader_charges_e": {"Si1": 1.24, "H2": -0.63, "H3": -0.61, "Cl4": -0.75}, "work_function_eV": {"clean": 4.68, "with_it": 4.87}, "d_band_centre_of_the_bonded_atoms_when_clean_eV": 1.13, "largest_move_of_a_slab_atom_Å": 0.43, "wavenumbers_cm-1": "76i 45 72 122 281 350 477 500 556 769 1806 2097", "structure_Å": "Si1 0.00 0.00 1.42; H2 0.73 -0.92 2.35; H3 1.47 1.82 1.77; Cl4 -1.29 1.01 2.74; Ti(s) -0.07 0.24 -1.03; Si(s) -1.68 -1.49 0.01; Si(s) 1.27 2.10 0.25"}}, "run_times": ["a search for a fragment's poses with the learned potential PET-MAD (76 atoms): 168 s on 16 vCPUs (AMD EPYC).", "a search for a step's saddles with the learned potential PET-MAD (76 atoms): 577 s on 16 vCPUs (AMD EPYC).", "rev-vdW-DF2 search for a saddle and its ends in our DFT code, with the learned potential PET-MAD choosing the steps, 2 runs (76 atoms): 229 to 766 s each on 16 vCPUs (AMD EPYC).", "rev-vdW-DF2 relaxation of a slab in our DFT code (72 atoms): 25 s on 16 vCPUs (AMD EPYC).", "rev-vdW-DF2 single point on a slab in our DFT code, with a search for lower electronic states, 3 runs (72 to 76 atoms): 15 to 324 s each on 16 vCPUs (AMD EPYC).", "r²SCAN+rVV10 single point on a slab in our DFT code, with a search for lower electronic states, 2 runs (72 to 76 atoms): 68 to 143 s each on 16 vCPUs (AMD EPYC, Intel Xeon).", "optB88-vdW single point on a slab in our DFT code, with a search for lower electronic states, 2 runs (72 to 76 atoms): 23 to 54 s each on 16 vCPUs (AMD EPYC).", "RPBE single point on a slab in our DFT code, with a search for lower electronic states, 2 runs (72 to 76 atoms): 26 to 31 s each on 16 vCPUs (AMD EPYC).", "searches for saddles and their ends with a learned potential, and not DFT (76 atoms): 17 s on one shared H100.", "rev-vdW-DF2 force constants of an adsorbate by finite differences in our DFT code (76 atoms): 378 s on 16 vCPUs (AMD EPYC)."]}